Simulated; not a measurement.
{"series": "cyclo[C(CH2O)CHCHCHCH]* + O* → cyclo[C(CHO)CHCHCHCH]* + OH*, on the clean faces of conductors", "what_changes": "the face", "about": "These values are gathered from the members' own records, and the series may have further members that aren't given here. A pair of members is compared in the methods that have both. The methods disagree on it if two put it in opposite orders, each by more than any stated margin, and it's otherwise too close to tell if one is within that margin. Signs are counted likewise. A percentage is null where the mean size is within the margin. Agreement between methods doesn't show that they're right.", "quantities": [{"quantity": "the reaction's energy, in eV", "methods_and_checks": ["Plane-wave PAW DFT. rev-vdW-DF2 made the structures and vibrations, from starts that learned potentials proposed, and r²SCAN+rVV10, optB88-vdW and RPBE are single points on those structures. optB88-vdW is close kin to rev-vdW-DF2, so their agreement shows little, and RPBE has no dispersion, so it binds large fragments too weakly. A star marks what is adsorbed. Each fragment is alone in its cell on a clean face, where a film that grows is crowded and rough. Energies are electronic, with no zero-point energy unless they say so. Against 9 binding energies of H, O and small molecules on Ru, Rh and Ir, derived from measurements, the mean absolute error was 0.33 eV (29% of the mean size) in rev-vdW-DF2, 0.49 (43%) in r²SCAN+rVV10, 0.33 (29%) in optB88-vdW and 0.29 (25%) in RPBE. In rev-vdW-DF2, all of them were too strong. RPBE's error is mostly that of NH₃ and two alkanes, which it binds too weakly or not at all. In rev-vdW-DF2, 7 differences between them of over 0.2 eV (0.61 on average) were 25% off, and 100% had the right sign. So rev-vdW-DF2 missed our pass mark (0.2 eV and 25%, with differences under 50% off and 85% right in sign). Trends between faces are barely tested. No measured case had a halogen, a precursor or a large ligand, or was on Mo or a compound."], "members": [{"member": "Ir(100)", "rev-vdW-DF2": -0.07, "r²SCAN+rVV10": -0.12, "optB88-vdW": -0.03, "RPBE": -0.14}, {"member": "Pt(111)", "rev-vdW-DF2": -0.46, "r²SCAN+rVV10": -0.45, "optB88-vdW": -0.42, "RPBE": -0.44}, {"member": "Rh(100)", "rev-vdW-DF2": -0.23, "r²SCAN+rVV10": -0.24, "optB88-vdW": -0.22, "RPBE": -0.38}], "agreement": {"margin": 0.05, "all methods but RPBE": {"on_each_member's_sign": {"agree": 2, "disagree": 0, "too_close_to_tell": 1}, "on_each_pair's_order": {"agree": 3, "disagree": 0}}, "all methods": {"on_each_member's_sign": {"agree": 2, "disagree": 0, "too_close_to_tell": 1}, "on_each_pair's_order": {"agree": 3, "disagree": 0}}, "r²SCAN+rVV10 against rev-vdW-DF2": {"on_each_member's_sign": {"agree": 3, "disagree": 0}, "on_each_pair's_order": {"agree": 3, "disagree": 0}, "mean_difference": -0.0167, "mean_absolute_difference_as_percent_of_the_mean_size": 9.2, "mean_absolute_difference_in_changes_between_members_as_percent_of_their_mean_size": 15.4}, "optB88-vdW against rev-vdW-DF2": {"on_each_member's_sign": {"agree": 2, "disagree": 0, "too_close_to_tell": 1}, "on_each_pair's_order": {"agree": 3, "disagree": 0}, "mean_difference": 0.03, "mean_absolute_difference_as_percent_of_the_mean_size": 11.8, "mean_absolute_difference_in_changes_between_members_as_percent_of_their_mean_size": 7.7}, "RPBE against rev-vdW-DF2": {"on_each_member's_sign": {"agree": 3, "disagree": 0}, "on_each_pair's_order": {"agree": 3, "disagree": 0}, "mean_difference": -0.0667, "mean_absolute_difference_as_percent_of_the_mean_size": 31.6, "mean_absolute_difference_in_changes_between_members_as_percent_of_their_mean_size": 43.6}}}, {"quantity": "the barrier, as the rise from the reactants to the highest of them, the top and the products, in eV", "methods_and_checks": ["Plane-wave PAW DFT. rev-vdW-DF2 made the structures and vibrations, from starts that learned potentials proposed, and r²SCAN+rVV10, optB88-vdW and RPBE are single points on those structures. optB88-vdW is close kin to rev-vdW-DF2, so their agreement shows little, and RPBE has no dispersion, so it binds large fragments too weakly. A star marks what is adsorbed. Each fragment is alone in its cell on a clean face, where a film that grows is crowded and rough. Energies are electronic, with no zero-point energy unless they say so. Against 15 barriers of small molecules on Ru, Rh, Ir and NiAl, derived from measurements (three are those of functionals that match molecular beams, one of them RPBE), the mean absolute error was 0.41 eV (46% of the mean size) in rev-vdW-DF2, 0.50 (55%) in r²SCAN+rVV10, 0.35 (39%) in optB88-vdW and 0.16 (18%) in RPBE. On average rev-vdW-DF2 put the 7 from the gas 0.56 eV (77%) too low, the 5 splittings on the surface 0.29 eV (31%) too low and the 3 recombinations 0.28 eV (22%) too high. In rev-vdW-DF2, 29 differences between them of over 0.2 eV (0.87 on average) were 58% off, and 86% had the right sign. So rev-vdW-DF2 missed our pass mark (0.2 eV and 25%, with differences under 50% off and 85% right in sign). RPBE met it. Trends between faces are barely tested. No measured case had a halogen, a precursor or a large ligand, or was on Mo or a silicide."], "members": [{"member": "Ir(100)", "rev-vdW-DF2": 1.25, "r²SCAN+rVV10": 1.4, "optB88-vdW": 1.28, "RPBE": 1.23}, {"member": "Pt(111)", "rev-vdW-DF2": 1.18, "r²SCAN+rVV10": 1.38, "optB88-vdW": 1.2, "RPBE": 1.19}, {"member": "Rh(100)", "rev-vdW-DF2": 1.23, "r²SCAN+rVV10": 1.41, "optB88-vdW": 1.25, "RPBE": 1.15}], "agreement": {"margin": 0.05, "all methods but RPBE": {"on_each_member's_sign": {"agree": 3, "disagree": 0}, "on_each_pair's_order": {"agree": 0, "disagree": 0, "too_close_to_tell": 3}}, "all methods": {"on_each_member's_sign": {"agree": 3, "disagree": 0}, "on_each_pair's_order": {"agree": 0, "disagree": 0, "too_close_to_tell": 3}}, "r²SCAN+rVV10 against rev-vdW-DF2": {"on_each_member's_sign": {"agree": 3, "disagree": 0}, "on_each_pair's_order": {"agree": 0, "disagree": 0, "too_close_to_tell": 3}, "mean_difference": 0.177, "mean_absolute_difference_as_percent_of_the_mean_size": 14.5, "mean_absolute_difference_in_changes_between_members_as_percent_of_their_mean_size": null}, "optB88-vdW against rev-vdW-DF2": {"on_each_member's_sign": {"agree": 3, "disagree": 0}, "on_each_pair's_order": {"agree": 1, "disagree": 0, "too_close_to_tell": 2}, "mean_difference": 0.0233, "mean_absolute_difference_as_percent_of_the_mean_size": 1.9, "mean_absolute_difference_in_changes_between_members_as_percent_of_their_mean_size": null}, "RPBE against rev-vdW-DF2": {"on_each_member's_sign": {"agree": 3, "disagree": 0}, "on_each_pair's_order": {"agree": 0, "disagree": 0, "too_close_to_tell": 3}, "mean_difference": -0.03, "mean_absolute_difference_as_percent_of_the_mean_size": 3.0, "mean_absolute_difference_in_changes_between_members_as_percent_of_their_mean_size": null}}}]}